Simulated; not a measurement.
{"formula": "NiRhAs", "space_group": "Pnma", "property": "plasma frequency and Fermi velocity", "method": {"name": "r²SCAN", "program": "The DFT code and BoltzTraP2 26.3.1", "known_error": "In our tests on 28 metals, its plasma frequencies missed the measured ones by 13% in the median and were mostly too high, most of all in the magnets Fe and FeSn, at 1.7 and 2.6 times the measured."}, "notes": ["BoltzTraP2 interpolated the bands from 1456 irreducible k-points. The sums over the Fermi surface are at 300 K, without spin–orbit coupling. The plasma frequency is Drude's, unscreened. All electrons are taken to have one mean free path λ, which isn't calculated. Correlations that make electrons heavier are left out."], "caution": "The crystal's structure or ground state is in some doubt; see the notes after the results.", "structure": {"cell": {"a": 6.134, "b": 3.641, "c": 7.01}, "sites": [["Ni", "4c", 0.1307, 0.25, 0.0635], ["Rh", "4c", 0.0405, 0.25, 0.6634], ["As", "4c", 0.2566, 0.25, 0.37]], "relaxed_in": "r²SCAN", "starting_structure": "a calculated one from the Alexandria database"}, "values": {"plasma_frequency_eV": 2.86, "rms_fermi_velocity_1e5_m_per_s": 4.0, "resistivity_times_mean_free_path_1e-16_ohm_m2": 25.5, "lowest_plasma_frequency_eV": 2.69, "highest_plasma_frequency_eV": 3.07, "resistivity_times_mean_free_path_along_best_axis_1e-16_ohm_m2": 20.8, "resistivity_times_mean_free_path_along_worst_axis_1e-16_ohm_m2": 32.1}, "ground_state": {"method": "r²SCAN", "program": "dft", "energy_above_hull_meV_per_atom": 32, "magnetic_order": "none"}, "notes_on_the_results": {"notes": ["The plasma frequency is 3.07 eV along b, 2.82 along a and 2.69 along c, with a root mean square of 2.86. On their own k-mesh, these sums have 0.26 states per eV and atom at the Fermi level.", "The resistivity times λ is 20.8 × 10⁻¹⁶ Ω m² along b, 26.0 along a and 32.1 along c, with a harmonic mean of 25.5.", "The remaining notes are on the crystal's structure and ground state.", "The crystal lies 32 meV per atom above another structure of this formula, a measured one (COD 9015763) in space group P4/nmm."]}, "run_times": {"this_property": ["r²SCAN single point with band energies, 8 runs (12 atoms, 320 k-points): from 8 s (bands at 96 k-points) to 42 s (bands at 320 k-points) on 16 vCPUs, summing to 2.9 min.", "BoltzTraP2, band interpolation and Boltzmann transport, 4 runs (12 atoms, 4 bands): from 2 s (96 irreducible k-points) to 9 s (1,456 irreducible k-points) on 4 vCPUs (AMD EPYC), summing to 16 s.", "Together these used 47 vCPU-minutes."]}}